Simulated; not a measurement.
{"formula": "BaAl2Sn2", "space_group": "P4/nmm", "property": "electric field gradients and quadrupole couplings", "method": {"name": "r²SCAN", "program": "dft", "known_error": "In our tests on 74 crystals, 83 quadrupole couplings of various elements lay typically 10% from the measured ones, and within 25% four times in five, though small ones can be far off."}, "notes": ["The gradients are for atoms at rest. Vzz is the tensor's principal value of largest size. A coupling is the size of eQVzz/h, for the isotope's tabulated quadrupole moment Q (Stone, IAEA, INDC(NDS)-0833, 2021). A site's number counts its element's sites in the structure's order.", "Spin–orbit coupling is left out, which can move the gradients at and beside Sn. In our tests it moved some heavy elements' by next to nothing, and Bi's in Bi₂Se₃ by over half."], "caution": "Some of these results are doubtful; see the notes after them.", "structure": {"origin_choice": 2, "cell": {"a": 5.107, "c": 10.586}, "sites": [["Ba", "2c", 0.25, 0.25, 0.2501], ["Al", "2a", 0.75, 0.25, 0], ["Al", "2c", 0.25, 0.25, 0.6173], ["Sn", "2b", 0.75, 0.25, 0.5], ["Sn", "2c", 0.25, 0.25, 0.8782]], "relaxed_in": "r²SCAN", "starting_structure": "a calculated one from the Alexandria database"}, "values": {"sites": {"Ba": {"Vzz_1e21_V_per_m2": -1.02, "asymmetry": 0.0, "isotope": "137Ba", "quadrupole_coupling_size_MHz": 5.83, "highest_NQR_line_MHz": 2.92}, "Al1": {"Vzz_1e21_V_per_m2": -1.32, "asymmetry": 0.0, "Vzz_axis": "along c", "isotope": "27Al", "quadrupole_coupling_size_MHz": 4.68, "highest_NQR_line_MHz": 1.4}, "Al2": {"Vzz_1e21_V_per_m2": -0.41, "asymmetry": 0.0, "Vzz_axis": "along c (towards a neighbouring Sn)", "isotope": "27Al", "quadrupole_coupling_size_MHz": 1.44, "highest_NQR_line_MHz": 0.433}, "Sn1": {"Vzz_1e21_V_per_m2": -15.0, "asymmetry": 0.0}, "Sn2": {"Vzz_1e21_V_per_m2": -4.01, "asymmetry": 0.0}}}, "ground_state": {"method": "r²SCAN", "program": "dft", "energy_above_hull_meV_per_atom": 77, "magnetic_order": "none"}, "notes_on_the_results": {"notes": ["By Löwdin's projections, Al1's p orbital along the axis of Vzz holds 0.73 electrons, and the two across it 0.60 each on average; Al2's p orbital along the axis of Vzz holds 0.71 electrons, and the two across it 0.69 each on average. These counts move charge from anions to cations, so they compare only between sites with like neighbours, and to about 0.03 electron. In our tests an imbalance of under 0.2 electron followed the gradient poorly.", "At Ba, Sn1 and Sn2, a coarser mesh of k-points may change the gradient by up to a quarter, or by 0.04 × 10²¹ V/m² where it is small.", "The remaining notes are on the crystal's structure and ground state.", "Another structure of this formula, one built by analogy with a form of BaAl₂Ge₂, in space group Pnma, lies 43 meV per atom below the crystal."]}, "run_times": {"this_property": ["r²SCAN single point with electric field gradients (10 atoms, 1,440 k-points): 15 s on 16 vCPUs (AMD EPYC).", "r²SCAN single point with electric field gradients (10 atoms, 648 k-points): 26 s on 4 vCPUs (AMD EPYC).", "r²SCAN single point (10 atoms, 300 k-points): 22 s on 4 vCPUs (AMD EPYC).", "Together these used 7.2 vCPU-minutes."]}}